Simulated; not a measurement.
{"formula": "SrLaS2F", "space_group": "P4/nmm", "property": "lattice thermal conductivity", "of": {"temperature_K": 300}, "method": {"name": "the phonons' Boltzmann equation by relaxation times, with three-phonon and isotope scattering, and wave-like tunnelling between branches, on forces from r²SCAN", "program": "The DFT code and phono3py 4.13, with our own scripts for the force constants", "known_error": "In our tests near 300 K, some in PBEsol, crystals that were too anharmonic for this method or had imaginary modes came out at 0.3 to 4 times the measured value."}, "notes": ["The crystal is taken as perfectly ordered, and any mixing of its elements on one kind of site, as in a solid solution, would usually lower the conductivity, and greatly if their masses differ widely.", "An element's sites are numbered in the order in which the structure lists them."], "caution": "Some of these results are doubtful; see the notes after them.", "structure": {"origin_choice": 2, "cell": {"a": 4.125, "c": 14.277}, "sites": [["Sr", "2c", 0.25, 0.25, 0.0972], ["La", "2c", 0.25, 0.25, 0.6278], ["S", "2c", 0.25, 0.25, 0.4072], ["S", "2c", 0.25, 0.25, 0.8104], ["F", "2a", 0.75, 0.25, 0]], "relaxed_in": "r²SCAN", "starting_structure": "a calculated one from the Alexandria database"}, "values": {"conductivity_W_per_m_K": null}, "ground_state": {"method": "r²SCAN", "program": "dft", "energy_above_hull_meV_per_atom": 122, "magnetic_order": "none"}, "notes_on_the_results": {"notes": ["The conductivity isn't settled, since the fitted force constants give imaginary phonons, among them one of 7i cm⁻¹ at Γ, moving the atoms mostly perpendicular to c, with 39% of its kinetic energy on La, 33% on Sr and 21% on S (15% on S2), which may be the fit's error or a real instability.", "With the imaginary modes simply left out, phono3py gives 3.4 W/(m K) at 300 K, as a mean over directions, with principal values from 1.6 to 4.3. That is by relaxation times and tunnelling, and without four-phonon scattering. It may be far off, and counts as no value. In our test in DFT, five real crystals with modes of up to 110i cm⁻¹ came out at 0.3 to 1.9 times their measured conductivities.", "In its harmonic spectrum, by frozen waves, a mode at Γ or on the zone's boundary is too soft, beside the calculation's noise, to be sure of its frequency or that it's real.", "The remaining notes are on the crystal's structure and ground state.", "At its size, the gap in r²SCAN is typically 20 to 40% too narrow, by our tests, and can be under half the real one."]}, "run_times": {"this_property": ["Drawing of randomly displaced supercells: 1 s on 4 vCPUs (AMD EPYC).", "r²SCAN single point, 68 runs: from 6 s (40 atoms, 2×2×2 k-mesh) to 1.7 min (30 atoms, 16 k-points) on 16 vCPUs, summing to 28 min.", "r²SCAN single point, 18 runs: from 34 s (30 atoms, 12 k-points) to 58 s (50 atoms, 4 k-points) on 4 vCPUs (Intel Xeon), summing to 13 min.", "r²SCAN DFPT permittivity and Born charges with their ground state (10 atoms, 243 k-points, further k-points of its own for the field's response): 20 s on 16 vCPUs (AMD EPYC).", "phono3py, harmonic phonons, after a fit of force constants to given forces (10 atoms, 1,125 q-points): 15 s on 16 vCPUs (AMD EPYC).", "phono3py, phonon Boltzmann transport by relaxation times with three-phonon scattering, after a fit of force constants to given forces (10 atoms, 1,125 q-points): 97 s on 16 vCPUs (AMD EPYC).", "Together these used 8.8 vCPU-hours."]}}